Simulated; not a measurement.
{"series": "CHCHC(CHC)CHCH* → CHCHC(CHC)CHC* + H*, on the clean faces of conductors", "what_changes": "the face", "about": "These values are gathered from the members' own records, and the series may have further members that aren't given here. A pair of members is compared in the methods that have both. The methods disagree on it if two put it in opposite orders, each by more than any stated margin, and it's otherwise too close to tell if one is within that margin. Signs are counted likewise. A percentage is null where the mean size is within the margin. Agreement between methods doesn't show that they're right.", "quantities": [{"quantity": "the reaction's energy, in eV", "methods_and_checks": ["Plane-wave PAW DFT. rev-vdW-DF2 made the structures and vibrations, from starts that learned potentials proposed, and r²SCAN+rVV10, optB88-vdW and RPBE are single points on those structures. optB88-vdW is close kin to rev-vdW-DF2, so their agreement shows little, and RPBE has no dispersion, so it binds large fragments too weakly. A star marks what is adsorbed. Each fragment is alone in its cell on a clean face, where a film that grows is crowded and rough. Energies are electronic, with no zero-point energy unless they say so. Against 9 binding energies of H, O and small molecules on Ru, Rh and Ir, derived from measurements, the mean absolute error was 0.33 eV (29% of the mean size) in rev-vdW-DF2, 0.49 (43%) in r²SCAN+rVV10, 0.33 (29%) in optB88-vdW and 0.29 (25%) in RPBE. In rev-vdW-DF2, all of them were too strong. RPBE's error is mostly that of NH₃ and two alkanes, which it binds too weakly or not at all. In rev-vdW-DF2, 7 differences between them of over 0.2 eV (0.61 on average) were 25% off, and 100% had the right sign. So rev-vdW-DF2 missed our pass mark (0.2 eV and 25%, with differences under 50% off and 85% right in sign). Trends between faces are barely tested. No measured case had a halogen, a precursor or a large ligand, or was on Mo or a compound."], "members": [{"member": "Co(0001)", "note": "CHCHC(CHC)CHCH* changes the cell's moment by -4.5 μB in rev-vdW-DF2, but by -1.7 in r²SCAN+rVV10, so their magnetic states may differ. CHCHC(CHC)CHC* changes the cell's moment by -5.2 μB in rev-vdW-DF2, but by -2.0 in r²SCAN+rVV10, so their magnetic states may differ.", "rev-vdW-DF2": -0.01, "r²SCAN+rVV10": 0.11, "optB88-vdW": 0.01, "RPBE": 0.04}, {"member": "Ni(111)", "rev-vdW-DF2": -0.04, "r²SCAN+rVV10": 0.05, "optB88-vdW": -0.01, "RPBE": 0.02}], "agreement": {"margin": 0.05, "all methods but RPBE": {"on_each_member's_sign": {"agree": 0, "disagree": 0, "too_close_to_tell": 2}, "on_each_pair's_order": {"agree": 0, "disagree": 0, "too_close_to_tell": 1}}, "all methods": {"on_each_member's_sign": {"agree": 0, "disagree": 0, "too_close_to_tell": 2}, "on_each_pair's_order": {"agree": 0, "disagree": 0, "too_close_to_tell": 1}}, "r²SCAN+rVV10 against rev-vdW-DF2": {"on_each_member's_sign": {"agree": 0, "disagree": 0, "too_close_to_tell": 2}, "on_each_pair's_order": {"agree": 0, "disagree": 0, "too_close_to_tell": 1}, "mean_difference": 0.105, "mean_absolute_difference_as_percent_of_the_mean_size": null, "mean_absolute_difference_in_changes_between_members_as_percent_of_their_mean_size": null}, "optB88-vdW against rev-vdW-DF2": {"on_each_member's_sign": {"agree": 0, "disagree": 0, "too_close_to_tell": 2}, "on_each_pair's_order": {"agree": 0, "disagree": 0, "too_close_to_tell": 1}, "mean_difference": 0.025, "mean_absolute_difference_as_percent_of_the_mean_size": null, "mean_absolute_difference_in_changes_between_members_as_percent_of_their_mean_size": null}, "RPBE against rev-vdW-DF2": {"on_each_member's_sign": {"agree": 0, "disagree": 0, "too_close_to_tell": 2}, "on_each_pair's_order": {"agree": 0, "disagree": 0, "too_close_to_tell": 1}, "mean_difference": 0.055, "mean_absolute_difference_as_percent_of_the_mean_size": null, "mean_absolute_difference_in_changes_between_members_as_percent_of_their_mean_size": null}}}, {"quantity": "the barrier, as the rise from the reactants to the highest of them, the top and the products, in eV", "methods_and_checks": ["Plane-wave PAW DFT. rev-vdW-DF2 made the structures and vibrations, from starts that learned potentials proposed, and r²SCAN+rVV10, optB88-vdW and RPBE are single points on those structures. optB88-vdW is close kin to rev-vdW-DF2, so their agreement shows little, and RPBE has no dispersion, so it binds large fragments too weakly. A star marks what is adsorbed. Each fragment is alone in its cell on a clean face, where a film that grows is crowded and rough. Energies are electronic, with no zero-point energy unless they say so. Against 15 barriers of small molecules on Ru, Rh, Ir and NiAl, derived from measurements (three are those of functionals that match molecular beams, one of them RPBE), the mean absolute error was 0.41 eV (46% of the mean size) in rev-vdW-DF2, 0.50 (55%) in r²SCAN+rVV10, 0.35 (39%) in optB88-vdW and 0.16 (18%) in RPBE. On average rev-vdW-DF2 put the 7 from the gas 0.56 eV (77%) too low, the 5 splittings on the surface 0.29 eV (31%) too low and the 3 recombinations 0.28 eV (22%) too high. In rev-vdW-DF2, 29 differences between them of over 0.2 eV (0.87 on average) were 58% off, and 86% had the right sign. So rev-vdW-DF2 missed our pass mark (0.2 eV and 25%, with differences under 50% off and 85% right in sign). RPBE met it. Trends between faces are barely tested. No measured case had a halogen, a precursor or a large ligand, or was on Mo or a silicide."], "members": [{"member": "Co(0001)", "note": "CHCHC(CHC)CHCH* changes the cell's moment by -4.5 μB in rev-vdW-DF2, but by -1.7 in r²SCAN+rVV10, so their magnetic states may differ. CHCHC(CHC)CHC* changes the cell's moment by -5.2 μB in rev-vdW-DF2, but by -2.0 in r²SCAN+rVV10, so their magnetic states may differ. The top changes the cell's moment by -5.4 μB in rev-vdW-DF2, but by -2.2 in r²SCAN+rVV10, so their magnetic states may differ.", "rev-vdW-DF2": 0.48, "r²SCAN+rVV10": 0.68, "optB88-vdW": 0.52, "RPBE": 0.57}, {"member": "Ni(111)", "rev-vdW-DF2": 0.58, "r²SCAN+rVV10": 0.61, "optB88-vdW": 0.62, "RPBE": 0.63}], "agreement": {"margin": 0.05, "all methods but RPBE": {"on_each_member's_sign": {"agree": 2, "disagree": 0}, "on_each_pair's_order": {"agree": 0, "disagree": 1}}, "all methods": {"on_each_member's_sign": {"agree": 2, "disagree": 0}, "on_each_pair's_order": {"agree": 0, "disagree": 1}}, "r²SCAN+rVV10 against rev-vdW-DF2": {"on_each_member's_sign": {"agree": 2, "disagree": 0}, "on_each_pair's_order": {"agree": 0, "disagree": 1}, "mean_difference": 0.115, "mean_absolute_difference_as_percent_of_the_mean_size": 21.7, "mean_absolute_difference_in_changes_between_members_as_percent_of_their_mean_size": 170.0}, "optB88-vdW against rev-vdW-DF2": {"on_each_member's_sign": {"agree": 2, "disagree": 0}, "on_each_pair's_order": {"agree": 1, "disagree": 0}, "mean_difference": 0.04, "mean_absolute_difference_as_percent_of_the_mean_size": 7.5, "mean_absolute_difference_in_changes_between_members_as_percent_of_their_mean_size": 0.0}, "RPBE against rev-vdW-DF2": {"on_each_member's_sign": {"agree": 2, "disagree": 0}, "on_each_pair's_order": {"agree": 1, "disagree": 0}, "mean_difference": 0.07, "mean_absolute_difference_as_percent_of_the_mean_size": 13.2, "mean_absolute_difference_in_changes_between_members_as_percent_of_their_mean_size": 40.0}}}]}